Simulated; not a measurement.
{"material": "amorphous N₃₁H₂₆Si₂₃C₂₀ at 2.621 g/cm³", "family": "covalent amorphous films", "design": {"base": "C", "second": "H", "second_percent": 26, "third": "N", "third_percent": 31, "fourth": "Si", "fourth_percent": 23, "packing": 94}, "nominal_atomic_percent": {"C": 20.0, "H": 26.0, "N": 31.0, "Si": 23.0}, "method": "One cell of this glass, which learned potentials quenched from the melt and DFT then relaxed. One cell's values scatter about the glass's. Springs hindered gas molecules from forming while it was hot, and where there is Si they also hinder any O from bonding to C or H. The density is an input. So fast a quench leaves far more dangling bonds than a real film has, and the composition may really crystallise or unmix. VASP then calculated the cells in r²SCAN+rVV10 at one k-point, without spin. A cell counts as relaxed if no force is over 0.15 eV/Å. A learned potential proposes how the ions follow a strain or a field, and directions in which it slides are pinned. That can leave one cell's modulus a fifth too high. The moduli are Voigt's averages, an upper bound. Neighbours are counted within 0.4 Å of the sum of their covalent radii but not across four-membered rings, and their means are over the atoms other than hydrogen. The mean bond length averages each kind of bond's median, and leaves out bonds to hydrogen. The formation energy is from the elements' crystals and molecules, whose runs had their own cutoff and k-meshes, with no correction. The electrons' responses are plain r²SCAN's. The spectrum is of independent electrons on a finer mesh, with the empty bands raised by HSE06's shift. The index is at 633 nm, from ε∞ in a finite field, with that spectrum's dispersion. A defect's absorption can pull a cell's index below √ε∞.", "check_against_measurements": {"summary": "Against measurements on deposited films, at their measured densities, this method's mean error, and its root-mean-square error in a change, were: Young's modulus 15% high and 31% (9 cases, and 4 with no value); index 31% high and 76% (10 cases, and 7 with no value); dielectric constant κ 4% low and 23% (13 cases, and 1 with no value). Over amorphous materials of all sorts, they were 1% high and 2% for 50 bond lengths, and 1% high and 13% for 53 coordination numbers. The index did no better than predicting no change. No formation energy or thermal conductivity was compared.", "properties": {"Young's modulus": {"bar": "missed, with an error in a change of 31%, against a bar of 22% and 143% for predicting no change", "least_change_taken_as_resolved": "37%"}, "dielectric constant κ": {"bar": "missed, with an error in a change of 23%, against a bar of 15% and 40% for predicting no change", "least_change_taken_as_resolved": "27%"}, "mean bond length": {"bar": "missed, with an error in a change of 2.7% among films, against a bar of 2% and 22% for predicting no change", "least_change_taken_as_resolved": "4%"}, "mean coordination number": {"bar": "missed, with an error in a change of 13% (15% among films), against a bar of 10% and 69% for predicting no change", "least_change_taken_as_resolved": "17%"}}, "failed": {"refractive index": "an error in a change of 76%, against a bar of 3.5% and 18% for predicting no change"}}, "atoms_in_the_cell": {"C": 24, "H": 32, "N": 38, "Si": 28}, "density_g_per_cm3": 2.621, "youngs_modulus_gpa": 221.861, "mean_coordination": 3.444, "mean_bond_length_angstrom": 1.709, "formation_energy_ev_per_atom": -0.47, "pressure_gpa": 0.729, "bulk_modulus_gpa": 147.602, "shear_modulus_gpa": 88.781, "hse06_gap_between_levels_at_gamma_ev": 0.271, "failures": ["It gave no response to a field. Its gap in r²SCAN is under 0.25 eV, which is too narrow for a finite field."], "structure_from_the_learned_potential": {"cubic_cell_side_angstrom": 10.127, "positions_angstrom": {"C": [[2.81, 7.468, 8.107], [9.182, 9.902, 5.431], [9.726, 8.262, 9.899], [5.342, 9.228, 8.798], [4.46, 7.137, 0.535], [6.331, 5.281, 3.94], [7.34, 7.654, 9.012], [2.008, 6.357, 7.646], [4.236, 6.329, 3.483], [0.233, 5.361, 1.879], [0.128, 8.744, 8.565], [8.618, 6.36, 0.535], [5.231, 5.44, 3.129], [8.938, 5.528, 1.475], [3.284, 6.734, 2.621], [5.123, 10.082, 1.382], [3.301, 6.406, 1.199], [6.808, 9.029, 9.241], [7.552, 4.924, 3.449], [1.064, 5.566, 8.349], [3.21, 10.041, 3.955], [7.827, 4.673, 2.03], [8.557, 7.337, 9.799], [8.335, 8.691, 4.99]], "H": [[3.411, 5.333, 1.05], [0.877, 7.83, 1.953], [0.967, 5.819, 9.409], [7.468, 5.261, 9.196], [6.263, 5.583, 4.98], [0.347, 1.849, 5.491], [8.849, 5.546, 7.468], [0.397, 7.732, 0.28], [2.58, 7.439, 2.986], [5.382, 6.976, 1.089], [5.183, 4.946, 2.169], [4.724, 10.004, 2.383], [4.626, 6.652, 9.703], [6.941, 4.847, 1.421], [7.342, 7.14, 2.385], [6.581, 6.987, 9.411], [0.648, 4.436, 1.475], [4.127, 0.44, 4.178], [9.628, 9.56, 8.201], [6.097, 9.609, 1.438], [2.387, 6.701, 0.688], [1.213, 3.307, 2.885], [10.116, 7.959, 7.809], [0.115, 0.961, 7.965], [8.548, 0.647, 5.572], [5.829, 7.525, 2.944], [0.381, 5.386, 2.951], [9.664, 9.669, 6.379], [4.325, 6.807, 4.451], [3.237, 5.127, 8.874], [0.843, 6.121, 1.413], [3.575, 9.095, 3.528]], "N": [[1.701, 3.111, 0.219], [8.648, 4.783, 4.287], [1.969, 7.859, 5.211], [0.308, 4.546, 7.949], [3.966, 4.433, 9.015], [2.575, 0.728, 2.848], [6.681, 2.14, 2.201], [7.555, 9.909, 9.828], [9.326, 2.36, 3.019], [8.792, 2.662, 0.194], [4.078, 2.667, 1.3], [3.196, 4.879, 5.455], [4.586, 2.564, 4.141], [2.247, 10.033, 7.138], [8.496, 9.844, 2.321], [7.347, 2.487, 4.942], [3.6, 1.708, 8.681], [6.267, 0.141, 4.204], [5.495, 3.654, 6.737], [2.028, 3.377, 3.479], [2.583, 9.454, 0.071], [6.782, 4.52, 9.114], [8.444, 6.115, 6.725], [0.597, 1.821, 8.244], [9.349, 7.62, 4.638], [0.296, 0.693, 1.045], [0.79, 5.363, 5.243], [4.505, 8.798, 6.08], [0.143, 0.002, 4.438], [2.621, 2.609, 6.167], [0.036, 2.825, 5.638], [6.07, 1.993, 9.518], [6.716, 7.888, 2.64], [7.239, 8.453, 6.018], [5.957, 0.989, 6.838], [8.146, 2.702, 7.596], [5.543, 6.458, 7.395], [1.106, 8.653, 2.494]], "Si": [[2.879, 9.27, 5.672], [4.119, 3.458, 5.677], [1.722, 3.838, 5.131], [3.302, 3.033, 9.88], [4.527, 7.876, 7.582], [7.186, 7.149, 7.172], [1.817, 9.949, 1.545], [9.775, 0.707, 2.878], [0.391, 2.204, 10.092], [3.3, 2.401, 2.873], [9.821, 3.155, 7.387], [9.35, 6.014, 5.264], [6.168, 1.86, 3.835], [0.693, 8.458, 4.184], [5.386, 4.797, 8.081], [6.775, 2.497, 6.535], [8.864, 3.113, 4.498], [8.183, 2.87, 1.808], [5.176, 0.973, 8.41], [7.481, 2.942, 9.184], [2.381, 1.582, 7.49], [1.964, 8.998, 8.582], [5.497, 1.721, 1.019], [7.391, 9.182, 3.451], [4.286, 8.968, 0.221], [8.923, 9.677, 0.676], [5.965, 9.682, 5.812], [2.152, 6.202, 5.836]]}}, "structure_relaxed_by_dft": {"cubic_cell_side_angstrom": 10.127, "positions_angstrom": {"C": [[2.804, 7.449, 8.12], [9.194, 9.892, 5.418], [9.665, 8.261, 10.013], [5.342, 9.218, 8.785], [4.468, 7.145, 0.528], [6.355, 5.307, 3.994], [7.353, 7.641, 8.956], [1.988, 6.324, 7.641], [4.268, 6.369, 3.578], [0.269, 5.182, 1.74], [0.076, 8.698, 8.647], [8.598, 6.208, 0.395], [5.22, 5.425, 3.219], [8.987, 5.448, 1.391], [3.429, 6.894, 2.656], [5.116, 10.098, 1.375], [3.349, 6.436, 1.268], [6.819, 9.016, 9.214], [7.564, 4.959, 3.468], [1.065, 5.554, 8.355], [3.186, 0.002, 4.027], [7.82, 4.723, 2.048], [8.529, 7.298, 9.787], [8.333, 8.708, 4.969]], "H": [[3.432, 5.351, 1.179], [1.076, 7.733, 1.962], [1.012, 5.77, 9.43], [7.42, 5.268, 9.265], [6.3, 5.59, 5.042], [0.331, 1.824, 5.482], [8.862, 5.548, 7.454], [0.321, 7.718, 0.402], [2.948, 7.818, 2.905], [5.445, 6.945, 0.968], [5.168, 4.957, 2.242], [4.705, 10.045, 2.375], [4.445, 6.699, 9.654], [6.93, 4.889, 1.436], [7.413, 7.133, 2.422], [6.56, 6.997, 9.338], [0.677, 4.216, 1.444], [3.925, 0.697, 4.418], [9.575, 9.5, 8.246], [6.091, 9.62, 1.432], [2.42, 6.732, 0.764], [1.166, 3.253, 2.905], [10.076, 7.874, 7.924], [0.107, 0.927, 7.958], [8.57, 0.648, 5.563], [5.86, 7.497, 2.878], [0.402, 5.309, 2.816], [9.683, 9.657, 6.37], [4.408, 6.88, 4.524], [3.174, 5.067, 8.781], [0.91, 5.89, 1.223], [3.804, 9.303, 3.647]], "N": [[1.698, 3.086, 0.184], [8.675, 4.78, 4.277], [1.947, 7.84, 5.202], [0.258, 4.539, 7.952], [3.955, 4.447, 9.01], [2.568, 0.729, 2.849], [6.664, 2.165, 2.191], [7.531, 9.922, 9.811], [9.304, 2.374, 3.012], [8.775, 2.649, 0.192], [4.071, 2.673, 1.291], [3.186, 4.878, 5.429], [4.58, 2.592, 4.125], [2.193, 10.019, 7.144], [8.462, 9.896, 2.321], [7.337, 2.488, 4.929], [3.592, 1.698, 8.673], [6.236, 0.145, 4.177], [5.484, 3.651, 6.731], [1.997, 3.358, 3.474], [2.576, 9.448, 0.073], [6.763, 4.512, 9.093], [8.448, 6.127, 6.715], [0.577, 1.791, 8.244], [9.33, 7.617, 4.607], [0.295, 0.702, 1.067], [0.782, 5.357, 5.235], [4.484, 8.804, 6.067], [0.147, 10.111, 4.399], [2.614, 2.618, 6.185], [0.031, 2.802, 5.634], [6.059, 1.99, 9.503], [6.749, 7.877, 2.594], [7.217, 8.455, 5.971], [5.929, 0.987, 6.811], [8.13, 2.681, 7.583], [5.534, 6.45, 7.35], [1.137, 8.603, 2.477]], "Si": [[2.84, 9.243, 5.692], [4.106, 3.464, 5.675], [1.7, 3.831, 5.13], [3.305, 3.037, 9.862], [4.501, 7.862, 7.568], [7.171, 7.146, 7.126], [1.816, 9.933, 1.547], [9.766, 0.731, 2.872], [0.375, 2.192, 10.078], [3.287, 2.42, 2.856], [9.806, 3.146, 7.393], [9.351, 6.019, 5.262], [6.153, 1.868, 3.824], [0.692, 8.435, 4.149], [5.372, 4.805, 8.07], [6.758, 2.491, 6.525], [8.862, 3.112, 4.499], [8.162, 2.892, 1.801], [5.165, 0.961, 8.395], [7.467, 2.943, 9.17], [2.361, 1.563, 7.49], [1.928, 8.952, 8.591], [5.49, 1.731, 1.002], [7.37, 9.191, 3.43], [4.285, 8.974, 0.213], [8.893, 9.695, 0.69], [5.939, 9.681, 5.788], [2.139, 6.188, 5.836]]}}, "run_times": ["melt and quenches on learned NEPs in LAMMPS, and an anneal on PET-MAD-S 1.6, 6 runs (120 to 123 atoms): 3,687 to 3,869 s each on 4 vCPUs (Intel Xeon).", "r²SCAN+rVV10 relaxation in VASP, 6 runs (120 to 123 atoms): 430 to 2,355 s each on 16 vCPUs (AMD EPYC).", "r²SCAN response to a field in VASP, 3 runs (120 to 123 atoms): 1,061 to 2,220 s each on 16 vCPUs (AMD EPYC).", "r²SCAN+rVV10 force constants in VASP, 3 runs (120 to 123 atoms): 495 to 934 s each on 16 vCPUs (AMD EPYC, Intel Xeon).", "r²SCAN+rVV10 elastic constants in VASP, 6 runs (120 to 123 atoms): 434 to 1,761 s each on 16 vCPUs (AMD EPYC, Intel Xeon).", "HSE06 levels in VASP, 4 runs (120 to 123 atoms): 97 to 951 s each on 16 vCPUs (AMD EPYC).", "r²SCAN optical spectrum in VASP, 4 runs (120 to 123 atoms): 166 to 565 s each on 16 vCPUs (AMD EPYC, Intel Xeon).", "r²SCAN response to a field in VASP, with no result: 125 s on 16 vCPUs (AMD EPYC)."]}